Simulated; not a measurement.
{"formula": "CaHBr", "space_group": "Cmcm", "property": "spin–orbit splittings at the band edges", "method": {"name": "r²SCAN with spin–orbit coupling", "program": "dft", "known_error": "In our tests on 11 semiconductors with no atom heavier than tellurium, r²SCAN's split-off energies were typically 5% under the measured ones (in Carrier and Wei, arXiv:cond-mat/0403409), while its gaps are usually too narrow, and its spin splittings have had only one test against measurement (Sakano et al., arXiv:1205.3005)."}, "notes": ["The bands, and so the gap, were made self-consistent with spin–orbit coupling, with no atom moved.", "The crystal has an inversion, which with time reversal keeps every level twofold, so no band's spins are split.", "Coordinates of k are in the reciprocal axes of the conventional cell.", "The remaining notes are on the crystal's structure and ground state.", "The gap in r²SCAN+rVV10 is typically 20 to 30% too narrow, by our tests."], "caution": "The crystal's structure or ground state is in some doubt; see the notes after the results.", "values": {"r²SCAN_gap_without_the_coupling_eV": 4.69, "r²SCAN_gap_with_the_coupling_eV": 4.67, "valence_top_at": "near k = (0.07, 0.99, 0.05)", "conduction_bottom_at": "near k = (0, 0.67, 0)", "valence_spin_splitting_meV": 0, "valence_spin_splitting_coefficient_α_eV_Å": 0, "conduction_spin_splitting_meV": 0, "conduction_spin_splitting_coefficient_α_eV_Å": 0}, "structure": {"cell": {"a": 3.79, "b": 17.481, "c": 3.801}, "sites": [["Ca", "4c", 0, 0.1759, 0.25], ["H", "4c", 0, 0.7501, 0.25], ["Br", "4c", 0, 0.4018, 0.25]], "relaxed_in": "r²SCAN+rVV10", "starting_structure": "a calculated one from the Alexandria database"}, "ground_state": {"method": "r²SCAN+rVV10", "program": "dft", "energy_above_hull_meV_per_atom": 17, "magnetic_order": "none"}, "notes_on_the_results": {"notes": ["Without the coupling, neither edge is a threefold level that lies clear of the other bands, so no split-off energy is given.", "The remaining notes are on the crystal's structure and ground state.", "The crystal lies 17 meV per atom above another structure of this formula, a measured one (COD 9009166) in space group P4/nmm."]}, "run_times": {"this_property": ["r²SCAN single point, 2 runs (6 atoms): 4 s (72 k-points) and 6 s (360 k-points) on 4 vCPUs (Intel Xeon).", "r²SCAN single point with band energies, 2 runs (6 atoms, 72 k-points): 4 s (bands at 15 k-points) and 8 s (bands at 99 k-points) on 4 vCPUs (Intel Xeon).", "r²SCAN+SOC single point with band energies (6 atoms, 72 k-points, with a search for the band edges over many further k-points): 7 s on 16 vCPUs (Intel Xeon).", "Together these used 3.3 vCPU-minutes."]}}